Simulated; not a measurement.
{"formula": "Ba2P2Se6", "space_group": "P2_1/c", "property": "point defect", "of": {"defect": "Sb on Se's site", "site": ["Se", "4e", 0.3257, 0.5175, 0.2571]}, "method": {"name": "HSE06 supercell at one k-point, with the atoms held where r²SCAN+rVV10 left them after a search in PBEsol, and corrected for its size", "program": "VASP 6.6.1, with our DFT code for the band gap and the permittivities, and pydefect 0.10.1 for the correction", "known_error": "Only two deep acceptors' levels were checked, which were 0.06 and 0.13 eV deeper than measured."}, "notes": ["Charges from +3 to −1 were calculated, in a supercell of 60 atoms whose images lie 10.6 Å apart. There, at one mean-value k-point, away from Γ, VASP relaxed 20 defect structures with PBEsol, and then, with r²SCAN+rVV10, the best at each charge that the defect held. A relaxation stops, often at its first step in the second functional, once it is predicted to gain under 4 meV more in the first or 8 meV in the second, and that gain is counted. One that runs out of steps may have up to 50 meV left. The size correction (after Kumagai and Oba) uses a static permittivity of 8.8 to 10.3 by axis. Of three sites it is on the one that is lowest at a charge of −1, by 0.17 and 0.44 eV in PBEsol. Its other charges were started only there, and on another site its levels may differ.", "The remaining notes are on the crystal's structure and ground state.", "The gap in r²SCAN+rVV10 is typically 20 to 30% too narrow, by our tests."], "caution": "Some of these results are doubtful; see the notes after them.", "values": {"host_band_gap_eV": 3.13, "stable_charges": [3, 2, 1, 0, -1], "transition_levels": [{"charges": "+3/+2", "above_valence_band_eV": 0.31, "below_conduction_band_eV": 2.82}, {"charges": "+2/+1", "above_valence_band_eV": 0.5, "below_conduction_band_eV": 2.63}, {"charges": "+1/0", "above_valence_band_eV": 0.97, "below_conduction_band_eV": 2.16}, {"charges": "0/-1", "above_valence_band_eV": 1.35, "below_conduction_band_eV": 1.78}]}, "structure": {"cell": {"a": 7.045, "b": 7.857, "c": 12.437, "beta": 123.68}, "sites": [["Ba", "4e", 0.2099, 0.0921, 0.2499], ["P", "4e", 0.1049, 0.6117, 0.0598], ["Se", "4e", 0.1455, 0.2022, 0.9633], ["Se", "4e", 0.2839, 0.7063, 0.9734], ["Se", "4e", 0.3257, 0.5175, 0.2571]], "relaxed_in": "r²SCAN+rVV10", "starting_structure": "a measured one from the Crystallography Open Database"}, "ground_state": {"method": "r²SCAN+rVV10", "program": "our DFT code", "energy_above_hull_meV_per_atom": 0, "magnetic_order": "none"}, "notes_on_the_results": {"notes": ["VASP then ran HSE06 on five of the defect's structures and on the perfect cell, with the atoms held. Those are the states that were stable in r²SCAN or might become so, and the hybrid hasn't tested any other charge. The valence-band top is the perfect cell's highest level, moved by r²SCAN's step from its k-point to the true top, and the gap of 3.1 eV is HSE06's by our DFT code.", "As the Fermi level rises through the gap, the defect's charge goes from +3 to +2, then +1, then 0, then −1. (+3/+2) lies 0.31 eV above the valence-band top and 2.82 eV below the conduction-band bottom. (+2/+1) lies 0.50 eV above the valence-band top and 2.63 eV below the conduction-band bottom. (+1/0) lies 0.97 eV above the valence-band top and 2.16 eV below the conduction-band bottom. (0/−1) lies 1.35 eV above the valence-band top and 1.78 eV below the conduction-band bottom.", "Counting from the valence-band top, the study from r²SCAN+rVV10's energies, in the same gap, has (+3/+2) at 0.31 eV; (+2/+1) at 0.40 eV; (+1/0) at 1.01 eV; (0/−1) at 1.40 eV.", "At a charge of −1, it has 1 P at 2.50 Å and 1 Se at 2.61 Å, where Se had 1 P at 2.18 Å, and lies 0.3 Å off the site, and one Se atom has moved 0.9 Å towards the defect's site. At a charge of 0, with one unpaired electron and 57% of the atoms' spin on one Sb, it has 1 Se at 2.52 Å and 1 P at 2.57 Å, where Se had 1 P at 2.18 Å, and lies 0.4 Å off the site, and one Se atom has moved 0.9 Å towards the defect's site. At a charge of +1, with two unpaired electrons and 62% of the atoms' spin on one Sb, it has 1 P at 2.57 Å, where Se had 1 P at 2.18 Å, and lies 0.5 Å off the site. At a charge of +2, with one unpaired electron and 56% of the atoms' spin on one Sb, it has 2 Se at 2.69 to 2.72 Å and 1 P at 2.74 Å, where Se had 1 P at 2.18 Å, and lies 1.1 Å off the site, and one Se atom has moved 1.0 Å towards the defect's site. At a charge of +3, it has 5 Se at 2.68 to 3.12 Å, where Se had 1 P at 2.18 Å (of which 1 P is now 4.21 Å away), and lies 2.4 Å off the site.", "Each charge's spin was chosen at a k-point that splits degenerate levels, and in PBEsol unless another came close there, so a higher one may be the true one. At a charge of +3 it has moved so far that it is really an interstitial beside a vacancy. Only the nearest neighbours are listed, so longer bonds may be left out.", "In r²SCAN another spin lay about as low at a charge of +1. The hybrid wasn't run with that spin, so such a charge may be more stable than it seems here.", "The charge +2 is stable by only 0.10 eV, which is within this method's error, so it may not be stable at all. HSE06 often makes so wide a gap too narrow, by a few tenths of an eV or, in the widest, by over 2 eV, so levels may lie further from one edge or both than is given, and one just inside the true gap may be missed.", "The remaining notes are on the crystal's structure and ground state.", "Learned potentials relaxed some other structures of this formula and put them higher, and DFT didn't calculate them, so one may still be lower."]}, "run_times": {"this_property": ["Our DFT code, r²SCAN single point, 2 runs (20 atoms): 11 s (24 k-points) and 58 s (72 k-points) on 4 vCPUs (Intel Xeon).", "Our DFT code, r²SCAN single point with band energies, 2 runs (20 atoms, 24 k-points): 19 s (bands at 65 k-points) and 27 s (bands at 55 k-points) on 16 vCPUs (AMD EPYC).", "Our DFT code, r²SCAN single point with band energies, 2 runs (20 atoms): 26 s (24 k-points, bands at 15 k-points) and 27 s (36 k-points, bands at 4 k-points) on 4 vCPUs.", "Our DFT code, HSE06 single point with band energies (20 atoms, 24 k-points, bands at 3 k-points): 3.5 min on 32 vCPUs (AMD EPYC).", "Our DFT code, r²SCAN DFPT Γ-point phonons, permittivity and Born charges with their ground state (20 atoms, 36 k-points, further k-points of its own for the field's response): 2.4 min on 16 vCPUs (AMD EPYC).", "pydefect, finite-size charge corrections, 26 runs: 2 to 4 s each on 4 vCPUs, summing to 69 s.", "Its runs, timed or not, include those on the perfect crystal, and the semilocal search for the defect's structures."]}}